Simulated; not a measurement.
{"formula": "Ag2Au8In3", "space_group": "C2/m", "property": "plasma frequency and Fermi velocity", "method": {"name": "r²SCAN", "program": "The DFT code and BoltzTraP2 26.3.1", "known_error": "In our tests on 28 metals, its plasma frequencies missed the measured ones by 13% in the median and were mostly too high, most of all in the magnets Fe and FeSn, at 1.7 and 2.6 times the measured."}, "notes": ["The sums over the Fermi surface are at 300 K, without spin–orbit coupling. The plasma frequency is Drude's, unscreened. All electrons are taken to have one mean free path λ, which isn't calculated. Correlations that make electrons heavier are left out."], "caution": "Some of these results are doubtful; see the notes after them.", "structure": {"cell": {"a": 10.5, "b": 9.681, "c": 5.261, "beta": 111.37}, "sites": [["Ag", "4i", 0.2893, 0, 0.1209], ["Au", "4i", 0.1448, 0, 0.5537], ["Au", "4i", 0.427, 0, 0.7031], ["Au", "8j", 0.1675, 0.2524, 0.1636], ["In", "2a", 0, 0, 0], ["In", "4h", 0, 0.2555, 0.5]], "relaxed_in": "r²SCAN", "starting_structure": "a calculated one from the Alexandria database"}, "values": {"plasma_frequency_eV": 6.75, "rms_fermi_velocity_1e5_m_per_s": 10.6, "resistivity_times_mean_free_path_1e-16_ohm_m2": 11.8, "lowest_plasma_frequency_eV": 6.24, "highest_plasma_frequency_eV": 7.39, "resistivity_times_mean_free_path_along_best_axis_1e-16_ohm_m2": 10.5, "resistivity_times_mean_free_path_along_worst_axis_1e-16_ohm_m2": 13.4}, "ground_state": {"method": "r²SCAN", "program": "dft", "energy_above_hull_meV_per_atom": 74, "magnetic_order": "none"}, "notes_on_the_results": {"notes": ["The plasma frequency is 7.39 eV along b, 6.58 at 16° from [10−1] and 6.24 at 23° from [101], with a root mean square of 6.75. On their own k-mesh, these sums have 0.30 states per eV and atom at the Fermi level.", "The resistivity times λ is 10.5 × 10⁻¹⁶ Ω m² along b, 12.0 at 19° from [10−1] and 13.4 at 20° from [101], with a harmonic mean of 11.8.", "A check of the slopes at some points suggests that the interpolation makes the plasma frequency about 3% too low."]}, "run_times": {"this_property": ["r²SCAN single point with band energies, 39 runs (13 atoms, 196 k-points): from 12 s (bands at 93 k-points) to 2.1 min (bands at 657 k-points) on 16 vCPUs, summing to 33 min.", "BoltzTraP2, band interpolation and Boltzmann transport, 4 runs (13 atoms, 8 bands): from 12 s (93 irreducible k-points) to 25 s (1,783 irreducible k-points) on 4 vCPUs (Intel Xeon), summing to 76 s.", "BoltzTraP2, band interpolation and Boltzmann transport, 2 runs (13 atoms, 8 bands): 65 s (5,257 irreducible k-points) and 11 min (14,378 irreducible k-points) on 32 vCPUs (AMD EPYC).", "Together these used 15 vCPU-hours."]}}